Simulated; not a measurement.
{"formula": "Ba3Co4Sn16", "space_group": "I4/mmm", "property": "magnetic ground state among collinear orders", "method": {"name": "r²SCAN", "program": "dft", "known_error": "On metals of V to Ni other than oxides and halides in our tests, it told rightly whether a magnet has a net moment or is an antiferromagnet in 82 of 96, made strong magnets' net moments 14% too large on average, and gave moments to 13 of 22 that have no magnetic order. Its competing phases and elements may have used any of our builds. Put on one zero, their energies agreed within 0.13 meV per atom in nine of ten, but about one magnetic run in fifty ended in another state."}, "notes": ["The moments are spins alone, and a site's is that within a sphere whose radius is about 0.4 of its atom's shortest bond.", "The values with spin–orbit coupling rest on a further run, with no atom moved and the spins started along c. All the others leave it out.", "The polarisation is averaged over about 0.1 eV.", "Moments that are too large can reverse the polarisation's sign, as they do in iron.", "r²SCAN puts the magnetic metals Cr, Fe and Co too low in energy beside many of their compounds, so one that has been made can seem unstable, most of all where that element is among its competing phases. r²SCAN puts grey tin, the reference for Sn, about 0.1 eV per atom too far below white tin, the metal (against the real difference in Mehl et al., arXiv:2010.07168). So a metal's formation energy can be about 0.1 eV too high for each Sn atom, as our fit to measured intermetallics also finds, with a wide scatter. That changes its energy above the hull only where elemental Sn is a competing phase.", "In our tests r²SCAN made most magnetic metals' net moments too large, a few by over half. A weak moment can be several times too large, and even a large one may not be real."], "caution": "Some of these results are doubtful; see the notes after them.", "structure": {"cell": {"a": 6.959, "c": 24.822}, "sites": [["Ba", "2a", 0, 0, 0], ["Ba", "4d", 0, 0.5, 0.25], ["Co", "8g", 0, 0.5, 0.0873], ["Sn", "4e", 0, 0, 0.1975], ["Sn", "4e", 0, 0, 0.3094], ["Sn", "8j", 0.2061, 0.5, 0], ["Sn", "16m", 0.2445, 0.2445, 0.1196]], "relaxed_in": "r²SCAN", "starting_structure": "a guess, made by putting other elements into a known structure and scaling its cell"}, "values": {"magnetic_order": "ferromagnetic", "kind_of_order_is_decided_in_this_method": false, "net_moment_μB_per_formula_unit": 1.1, "magnetisation_T": 0.021, "site_moments_μB": {"Co": 0.33}, "spin_polarisation_at_fermi_level_percent": 9, "with_spin_orbit": {"sizes_of_spin_moments_μB": {"Co": 0.21}, "net_spin_moment_μB_per_formula_unit": 0.7}, "without_it_on_the_same_k_points": {"sizes_of_spin_moments_μB": {"Co": 0.22}, "net_spin_moment_μB_per_formula_unit": 0.74}, "list_of_orders": [{"order": "parallel spins", "energy_meV_per_magnetic_atom": 0}, {"order": "no moments", "energy_meV_per_magnetic_atom": 2.0}]}, "ground_state": {"method": "r²SCAN", "program": "dft", "energy_above_hull_meV_per_atom": 104}, "notes_on_the_results": {"notes": ["By their coarse meshes of k-points, the list's energies can be several meV off.", "The magnetic order is undecided, since the lowest states are too close to rank with confidence. One of them has no moments, and the values are for another. DFT often gives a metal weak moments that the real one lacks, so this one's may not be real.", "This is the lowest state found from 15 collinear starts. The list's distances and energies, per Co, are from rougher runs with fewer k-points, on the structure relaxed from parallel spins. With the full k-points, and relaxed only where that promised a gain, the best other state lies 3.1 meV per Co higher.", "Its states at the Fermi level have no value with spin–orbit coupling, since the ground state and the further runs with it and without it don't all have the same net moment, which may or may not be the coupling's doing."]}}